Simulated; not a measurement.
{"formula": "LuBiV2O8", "space_group": "I-4m2", "property": "electric field gradients and quadrupole couplings", "method": {"name": "r²SCAN", "program": "dft", "known_error": "In our tests on 74 crystals, 83 quadrupole couplings of various elements lay typically 10% from the measured ones, and within 25% four times in five, though small ones can be far off."}, "notes": ["The gradients are for atoms at rest. Vzz is the tensor's principal value of largest size. A coupling is the size of eQVzz/h, for the isotope's tabulated quadrupole moment Q (Stone, IAEA, INDC(NDS)-0833, 2021, and for Bi arXiv:2503.19488). A site's number counts its element's sites in the structure's order. The gradients are calculated with harder PAW data than usual, which can change the gradients at elements other than Bi by about a tenth.", "Spin–orbit coupling is left out, which can move the gradients at and beside Lu and Bi. In our tests it moved some heavy elements' by next to nothing, and Bi's in Bi₂Se₃ by over half."], "caution": "Some of these results are doubtful; see the notes after them.", "structure": {"cell": {"a": 7.163, "c": 6.325}, "sites": [["Lu", "2a", 0, 0, 0], ["Bi", "2c", 0, 0.5, 0.25], ["V", "2b", 0, 0, 0.5], ["V", "2d", 0, 0.5, 0.75], ["O", "8i", 0.1792, 0, 0.6778], ["O", "8i", 0.3118, 0, 0.0824]], "relaxed_in": "r²SCAN", "starting_structure": "a guess, made by putting other elements into another crystal's structure, and relaxing or resizing it with learned potentials"}, "values": {"sites": {"Lu": {"Vzz_1e21_V_per_m2": 6.99, "asymmetry": 0.0, "isotope": "175Lu", "quadrupole_coupling_size_MHz": 590, "highest_NQR_line_MHz": 126}, "Bi": {"Vzz_1e21_V_per_m2": 13.2, "asymmetry": 0.0, "Vzz_axis": "along c", "isotope": "209Bi", "quadrupole_coupling_size_MHz": 135, "highest_NQR_line_MHz": 22.4}, "V1": {"Vzz_1e21_V_per_m2": -4.97, "asymmetry": 0.0, "isotope": "51V", "quadrupole_coupling_size_MHz": 6.25, "highest_NQR_line_MHz": 1.34}, "V2": {"Vzz_1e21_V_per_m2": -1.99, "asymmetry": 0.0, "isotope": "51V", "quadrupole_coupling_size_MHz": 2.51, "highest_NQR_line_MHz": 0.537}, "O1": {"Vzz_1e21_V_per_m2": 2.78, "asymmetry": 0.92, "isotope": "17O", "quadrupole_coupling_size_MHz": 1.72, "highest_NQR_line_MHz": 0.462}, "O2": {"Vzz_1e21_V_per_m2": -2.56, "asymmetry": 0.32, "isotope": "17O", "quadrupole_coupling_size_MHz": 1.59, "highest_NQR_line_MHz": 0.467}}}, "ground_state": {"method": "r²SCAN", "program": "dft", "energy_above_hull_meV_per_atom": 12, "magnetic_order": "none"}, "notes_on_the_results": {"notes": ["By Löwdin's projections, Bi's p orbital along the axis of Vzz holds 0.46 electrons, and the two across it 0.48 each on average. These counts move charge from anions to cations, so they compare only between sites with like neighbours, and to about 0.03 electron. In our tests an imbalance of under 0.2 electron followed the gradient poorly.", "Where the asymmetry is near 1, Vzz's sign and axis say little.", "The remaining notes are on the crystal's structure and ground state.", "Without spin–orbit coupling, a wide gap in r²SCAN of an oxide of Bi is typically within about 10% of the measured edge of absorption."]}, "run_times": {"this_property": ["r²SCAN single point with electric field gradients (12 atoms, 256 k-points, 800 eV cutoff): 78 s on 4 vCPUs (Intel Xeon).", "r²SCAN single point (12 atoms, 256 k-points): 35 s on 4 vCPUs (Intel Xeon).", "Together these used 7.5 vCPU-minutes."]}}